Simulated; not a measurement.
{"formula": "ThFe4P12", "space_group": "Im-3", "property": "Mössbauer parameters", "of": {"nucleus": "57Fe"}, "method": {"name": "r²SCAN", "program": "dft", "known_error": "In our tests its isomer shifts missed 37 measured ones by 0.07 mm/s on average, and its splittings were typically a quarter off, but far more in FeSi, FeP and FeSe and where d orbitals are nearly degenerate."}, "notes": ["The parameters are for atoms at rest. Velocities are for the γ ray of 14.41 keV. The splitting has the sign of eQVzz, for the excited level's tabulated quadrupole moment Q of +160 mb (Stone, IAEA, INDC(NDS)-0833, 2021).", "The isomer shift is against α-iron, at room temperature, from the density at the nucleus by a straight line that is fitted to the measured shifts of 37 sites.", "Spin–orbit coupling is left out, which can move the gradients at and beside Th. In our tests it moved some heavy elements' by next to nothing, and Bi's in Bi₂Se₃ by over half."], "structure": {"cell": {"a": 7.781}, "sites": [["Th", "2a", 0, 0, 0], ["Fe", "8c", 0.25, 0.25, 0.25], ["P", "24g", 0, 0.1517, 0.3516]], "relaxed_in": "r²SCAN", "starting_structure": "a measured one from the Crystallography Open Database"}, "values": {"sites": {"Fe": {"isomer_shift_mm_per_s": 0.01, "quadrupole_splitting_mm_per_s": 0.15, "Vzz_1e21_V_per_m2": 0.91, "asymmetry": 0, "Vzz_axis": "along ⟨111⟩"}}}, "ground_state": {"method": "r²SCAN", "program": "dft", "energy_above_hull_meV_per_atom": 0, "magnetic_order": "none"}, "notes_on_the_results": {"notes": ["By Löwdin's projections, Fe's d orbitals hold 7.11 electrons, and dxy + dx²−y² − (dxz + dyz)/2 − dz² is −0.03, with z along the axis of Vzz. These counts move charge from anions to cations, so they compare only between sites with like neighbours, and to about 0.03 electron. A positive imbalance makes Vzz more positive, but uneven p orbitals, which aren't counted, often outweigh it.", "The remaining notes are on the crystal's structure and ground state.", "At its size, the gap in r²SCAN is typically 20 to 40% too narrow, by our tests, and can be under half the real one."]}, "run_times": {"this_property": ["r²SCAN single point with electric field gradients (17 atoms, 6×6×6 k-mesh): 20 s on 4 vCPUs (AMD EPYC).", "r²SCAN single point (17 atoms, 6×6×6 k-mesh): 25 s on 4 vCPUs (AMD EPYC).", "Together these used 3.0 vCPU-minutes."]}}